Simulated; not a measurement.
{"reaction": "BCl3(PH3) → BCl3 + PH3", "what": "Loss of PH3 from trichloro(phosphine)boron as a neutral molecule, in the gas", "ligands": {"PH3": "phosphine"}, "about": "Each species is calculated as one uncharged molecule in vacuum, in its lowest form found, whatever its form in a real solid, liquid or vapour. Molecules are chosen to fill series, and some have never been made.", "series": ["Loss of PH3 from MCl3(PH3) as a neutral molecule, in the gas", "Loss of L from BCl3L as a neutral molecule, in the gas", "Loss of PH3 from B(PH3)Z3 as a neutral molecule, in the gas"], "method": {"program": "Our DFT code, in Gaussian basis sets, with all electrons and scalar relativity (X2C).", "structures": "Shapes, conformers and spins were searched with the learned potential OrbMol-v2. The lowest few of each spin were then relaxed in PBE0-D3(BJ), which also gave the harmonic vibrations. That used x2c-TZVPPall on C and H, and the energies' basis on other atoms.", "energies": "Single points on those structures, each with a search for lower electronic states, in x2c-TZVPPall (quadruple zeta from K on) with added diffuse functions, and with no counterpoise correction. Open shells are unrestricted, and so is a singlet where that lowers it. Each species has the spin that is lowest in ωB97M-V, which is the main method. ωB97M(2) is a double hybrid.", "CCSD(T)": "On restricted Hartree–Fock orbitals, in x2c-TZVPPall, plus MP2's change on going to x2c-QZVPPall with added diffuse functions. Hf to Hg instead have cc-pwCVTZ-PP and cc-pwCVQZ-PP, with core potentials. The valence is correlated, with any shells just under it, and the rest is frozen. It isn't extrapolated to a complete basis.", "ωB97M-V in PySCF": "A repeat in a second code, PySCF, on the same structures, in def2-TZVPPD, which has core potentials beyond Kr and otherwise no relativity.", "thermal_terms": "An ideal gas at 1 bar, of rigid rotors with PBE0-D3(BJ)'s unscaled harmonic vibrations. The entropy of modes under about 100 cm⁻¹ is damped by Grimme's formula. Only one conformer counts, so entropies and free energies of floppy molecules are rough. All the methods share these terms, and the spin–orbit shift.", "charges_and_bond_orders": "Intrinsic charges and spin populations come from our DFT code's own form of intrinsic atomic orbitals, and bond orders are Wiberg–Mayer indices in similar orbitals.", "spin_orbit_coupling": "Only degenerate radicals' first-order lowering is counted, from their PBE0 orbitals, or for a free atom from our DFT code's built-in PBE atom."}, "check_against_measurements": "On 25 measured binding enthalpies of neutral ligands (mostly CO on transition metals, and amines and ethers on group 13), ωB97M-V is off by a mean of 13 kJ/mol (12%), and misses the marks that were set beforehand. Its changes between like molecules are 52% off, and 23 of the 27 clear ones have the right sign. The other methods' mean errors are PBE0-D3(BJ) 14% (a miss), r²SCAN-D4 17% (a miss), ωB97M(2) 27% (a miss), CCSD(T) 9.9% on 18. CCSD(T)'s leaves out 2 cases with a free Cu atom or opposed spins, withheld by a rule made after this check showed that such values can be far off.", "check_of_the_search": "Of 139 random reactions that were searched again, with 2.5 times the effort and other random starts, 0 of 263 species and 2 of 32 saddles came out over 4 kJ/mol lower. The largest fall in a barrier was 41 kJ/mol (13%). The reaction enthalpies moved by a mean of 0.1 kJ/mol (0.04%). That leaves out 1 whose repeat hadn't ended.", "products_less_reactants": {"enthalpy_at_298_K_kJ_per_mol": {"ωB97M-V": 19.5, "PBE0-D3(BJ)": 35.3, "r²SCAN-D4": 26.5, "ωB97M(2)": 21.3, "CCSD(T)": 21.6, "ωB97M-V in PySCF": 20.4}, "agreement": "The 6 values agree on its sign. They span 16 kJ/mol, or 81% of ωB97M-V's.", "its_parts_kJ_per_mol": {"ωB97M-V electronic energy": 27.4, "spin–orbit shift": 0.0, "PBE0-D3(BJ) zero-point energy": -10.1, "heating to 298 K": 2.1}, "PBE0-D3(BJ)_entropy_at_298_K_J_per_mol_K": 146, "ωB97M-V_Gibbs_energy_at_1_bar_kJ_per_mol": {"298 K": -24, "500 K": -54, "700 K": -82}, "D3(BJ)_dispersion's_part_of_PBE0's_value_kJ_per_mol": 12.6}, "the_broken_bond_in_PBE0-D3(BJ)": {"ligand": "PH3", "distances_Å": {"B–P": 1.991}, "bond_order": 0.84, "relaxed_force_constant_N_per_m": 131, "ligand's_intrinsic_charge_e": 0.61, "ligand's_Bader_charge_e": 0.21, "electronic_energy_to_part_the_unrelaxed_fragments_kJ_per_mol": 148, "their_relaxation_afterwards_kJ_per_mol": {"the rest": -87, "the ligand": -17}}, "ceilings_on_the_rate": {"method": "A rough ceiling, as no path was searched: the equilibrium constant, times the rate at which the two products would rejoin if every collision of hard spheres 5 Å across did so, and at most kT/h. A barrier to rejoining, a change of spin or the need to line up makes the real rate lower, perhaps by powers of ten. It's the forward rate alone, in the high-pressure limit, so a small molecule at a reactor's pressure can be far slower, and a surface far faster. The rates aren't checked against measurements, and an error of 10 kJ/mol changes one 8-fold at 300 °C. The methods share their entropies, whose error can be tenfold too, and isn't in the spread.", "200 °C": "In every method it's at the cap that kT/h sets, 10^13.0 per s, so the energies don't limit it.", "300 °C": "In every method it's at the cap that kT/h sets, 10^13.1 per s, so the energies don't limit it.", "400 °C": "In every method it's at the cap that kT/h sets, 10^13.1 per s, so the energies don't limit it."}, "species": [{"species": "BCl3(PH3)", "name": "trichloro(phosphine)boron", "formula": "H3BCl3P", "spin": "singlet", "starts_relaxed": {"by the learned potential": 32, "by DFT, until clearly higher": 6}, "in_PBE0-D3(BJ)": {"bonds_to_the_centre": [{"ligand": "Cl", "count": 3, "distances_Å": {"B–Cl": 1.824}, "bond_order": 0.98, "relaxed_force_constant_N_per_m": 227, "ligand's_intrinsic_charge_e": -0.18}, {"ligand": "PH3", "count": 1, "distances_Å": {"B–P": 1.991}, "bond_order": 0.84, "relaxed_force_constant_N_per_m": 131, "ligand's_intrinsic_charge_e": 0.61}], "angles_degrees": {"Cl–B–Cl": [114], "Cl–B–P": [104]}, "centre's_charge_e": {"intrinsic": -0.06, "Bader": 1.87}, "dipole_moment_D": 5.53, "highest_filled_level_eV": -8.21, "orbital_gap_eV": 7.43, "zero_point_energy_kJ_per_mol": 93.1, "entropy_at_298_K_J_per_mol_K": 354, "strongest_harmonic_infrared_bands_[cm⁻¹,km/mol]": [[551, 24], [653, 138], [785, 336], [1004, 39], [1098, 22]], "atoms_Å": "B 0.000 0.000 0.000; Cl -0.941 -1.011 -1.191; Cl 0.006 1.784 -0.375; Cl 1.638 -0.680 0.426; P -1.039 -0.142 1.692; H -2.362 0.324 1.628; H -1.186 -1.444 2.196; H -0.508 0.563 2.783"}}, {"species": "BCl3", "name": "boron trichloride", "formula": "BCl3", "spin": "singlet", "starts_relaxed": {"by the learned potential": 16, "by DFT, until clearly higher": 3}, "in_PBE0-D3(BJ)": {"bonds_to_the_centre": [{"ligand": "Cl", "count": 3, "distances_Å": {"B–Cl": 1.737}, "bond_order": 1.21, "relaxed_force_constant_N_per_m": 364, "ligand's_intrinsic_charge_e": -0.05}], "angles_degrees": {"Cl–B–Cl": [120]}, "centre's_charge_e": {"intrinsic": 0.14, "Bader": 2.07}, "dipole_moment_D": 0.0, "highest_filled_level_eV": -9.11, "orbital_gap_eV": 7.33, "zero_point_energy_kJ_per_mol": 20.2, "entropy_at_298_K_J_per_mol_K": 290, "strongest_harmonic_infrared_bands_[cm⁻¹,km/mol]": [[252, 1], [456, 4], [973, 698]], "atoms_Å": "B 0.000 0.000 0.000; Cl 0.455 -1.062 -1.298; Cl -0.005 1.720 -0.246; Cl -0.449 -0.658 1.544"}}, {"species": "PH3", "name": "phosphine", "formula": "H3P", "smiles": "P", "spin": "singlet"}], "run_times": ["search over shapes, conformers and spins, with the learned potential OrbMol-v2, 3 runs (4 to 8 atoms): 8 to 38 s each on 4 vCPUs (AMD EPYC).", "PBE0-D3(BJ) relaxations and vibrations, in our DFT code, 3 runs (4 to 8 atoms): 8 to 361 s each on 4 vCPUs (AMD EPYC).", "single points in four functionals, with PBE0's charges and bond orders, in our DFT code, 3 runs (4 to 8 atoms): 8 to 62 s each on 4 vCPUs (AMD EPYC).", "CCSD(T) in a triple-zeta basis, and MP2 in a quadruple-zeta one, in our DFT code, 2 runs (4 to 8 atoms): 7 to 37 s each on 8 vCPUs (AMD EPYC).", "CCSD(T) in a triple-zeta basis, and MP2 in a quadruple-zeta one, in our DFT code (4 atoms): 4 s on 4 vCPUs (AMD EPYC).", "PBE0-D3(BJ) single points of the two unrelaxed fragments, in our DFT code (4 atoms): 9 s on 4 vCPUs (AMD EPYC)."]}